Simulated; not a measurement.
{"formula": "Ag3RuI2F6", "space_group": "C2/m", "property": "magnetic ordering temperature, exchange couplings and magnons", "method": {"name": "r²SCAN fit to collinear orders' energies, with a classical Monte Carlo", "program": "The DFT code and UppASD 6.0.2", "known_error": "On insulators in our tests, it came within a quarter of the measured ordering temperature for 8 of 17, and was mostly too high."}, "notes": ["The couplings are from the energies of collinear orders, with the relaxed crystal held. 10 runs were made, in cells of up to 24 atoms. The k-meshes have 40 to 48 points.", "They are fitted to E = −Σ J e·e over pairs of unit vectors, so a positive J favours parallel spins. There are 5 couplings, out to 9.1 Å, which take in those of longer bonds. They have as many terms as there are energies, so nothing tests the fit.", "The Curie–Weiss temperature is much rougher than an ordering temperature, and can have the wrong sign where couplings compete.", "A coupling's neighbours are the number of such pairs that an atom of its first site has, on average.", "With the same couplings, quantum spins S would have mean-field and Curie–Weiss temperatures (S + 1)/S times as large as these classical ones.", "The values leave out spin–orbit coupling.", "The remaining notes are on the crystal's structure and ground state.", "The magnetic orders were compared without spin–orbit coupling, which is strong on Ru, and can change which is lowest.", "r²SCAN can choose the wrong magnetic order, or give one to a crystal that really has none."], "caution": "Some of these results are doubtful; see the notes after them.", "structure": {"cell": {"a": 13.826, "b": 7.196, "c": 4.909, "beta": 91.54}, "sites": [["Ag", "2a", 0, 0, 0], ["Ag", "4f", 0.25, 0.25, 0.5], ["Ru", "2d", 0, 0.5, 0.5], ["I", "4i", 0.1915, 0, 0.1189], ["F", "4i", 0.3868, 0, 0.7034], ["F", "8j", 0.0564, 0.3133, 0.7198]], "relaxed_in": "r²SCAN", "starting_structure": "a calculated one from the Alexandria database"}, "values": {"neel_temperature_K": null, "mean_field_temperature_K": 11, "curie_weiss_temperature_K": -17, "model_keeps_the_order": true, "magnon_bandwidth_meV": 2.5, "fastest_magnon_speed_km_per_s": 2.2, "mean_spins_with_what_they_induce_μB": {"Ru": 3.0}, "chief_couplings": [{"pair": "Ru–Ru", "distance_Å": 4.91, "neighbours": 2, "spins": "opposed", "J_meV": -0.28}, {"pair": "Ru–Ru", "distance_Å": 7.2, "neighbours": 2, "spins": "parallel", "J_meV": -0.12}, {"pair": "Ru–Ru", "distance_Å": 7.79, "neighbours": 4, "spins": "opposed", "J_meV": -0.77}, {"pair": "Ru–Ru", "distance_Å": 8.71, "neighbours": 4, "spins": "opposed", "J_meV": -0.02}, {"pair": "Ru–Ru", "distance_Å": 9.11, "neighbours": 4, "spins": "parallel", "J_meV": -0.13}]}, "ground_state": {"method": "r²SCAN", "program": "dft", "energy_above_hull_meV_per_atom": 0, "magnetic_order": "antiferromagnetic"}, "notes_on_the_results": {"notes": ["All of one atom's couplings add up to: Ru +2.95 meV. In such a sum each counts as positive where it favours this order. In the model, parallel spins lie 3.7 meV per spin above this order, with the structure held.", "In the model this order is stable against every small turn, so no spiral, canting or other order lies lower.", "In a classical Monte Carlo (UppASD) it orders at 6.3 K, against 11 K in mean field. In one direction the order has next to no stiffness, so the Monte Carlo's figure depends much on the shape of the sample that was simulated, and isn't given as a value.", "The magnons are from linear spin-wave theory without anisotropy. The long waves' speed in the slowest direction couldn't be settled.", "The remaining notes are on the crystal's structure and ground state.", "The ground state's band edges weren't searched for again with spin–orbit coupling, so its gap with that may be too wide.", "Without a U, the gap in r²SCAN of a compound with moments on an open d shell can be several times too narrow."]}, "run_times": {"this_property": ["r²SCAN single point, 10 runs (24 atoms, spin-polarised): from 14 s (45 k-points) to 41 s (40 k-points) on 16 vCPUs, summing to 4.0 min.", "UppASD, classical Heisenberg Monte Carlo temperature scan with the model's ground state and spin waves (2 spins and 16 couplings per cell, supercells of some thousands of spins): 21 s on 16 vCPUs (Intel Xeon).", "Together these used 69 vCPU-minutes."]}}